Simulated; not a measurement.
{"formula": "Sb2Se3", "space_group": "R-3m", "property": "band gap under pressure", "method": {"name": "r²SCAN+rVV10, from cells of slightly less and more volume with the shape and atoms relaxed, at 0 K", "program": "dft", "known_error": "In our tests of r²SCAN on nine mostly stiff crystals without moments, the gap's dE/d ln V was on average 1.0 eV from the measured one and its dE/dP 7 meV per GPa, though a soft crystal's error per GPa can be many times that."}, "notes": ["Its molecules, chains or layers are only weakly bound to one another, so the modulus, and any slope per GPa, is rough.", "The remaining notes are on the crystal's structure and ground state.", "With spin–orbit coupling a gap in r²SCAN+rVV10 is usually too narrow, so it needn't be nearer the real one than the gap without."], "caution": "Some of these results are doubtful; see the notes after them.", "structure": {"cell": {"a": 4.03, "c": 28.992}, "sites": [["Sb", "6c", 0, 0, 0.3981], ["Se", "3a", 0, 0, 0], ["Se", "6c", 0, 0, 0.2153]], "relaxed_in": "r²SCAN+rVV10", "starting_structure": "a calculated one from the Open Quantum Materials Database"}, "values": {"gap_slope_with_pressure_meV_per_GPa": -156, "gap_slope_with_log_volume_eV": 4.92, "least_direct_gap_slope_with_log_volume_eV": 4.92, "hydrostatic_bulk_modulus_GPa": 31.6}, "measured": ["Measured on Sb2Se3 (Pnma): bulk modulus 30 GPa (powder, pressure-volume equation of state).", "Measured on Sb2Se3 (Pnma): bulk modulus 32.7 GPa (powder, pressure-volume equation of state).", "Measured on Sb2Se3 (Pnma): pressure slope of the gap -140 meV/GPa."], "ground_state": {"method": "r²SCAN+rVV10", "program": "dft", "energy_above_hull_meV_per_atom": 17, "band_gap_eV": 0.15, "band_gap_with_spin_orbit_eV": 0.0, "magnetic_order": "none"}, "notes_on_the_results": {"notes": ["With 1% less and more volume (steps of 0.01 in ln V), and the shape and atoms relaxed, the pressure changes by +0.33 and −0.30 GPa, which is a bulk modulus of 31.6 GPa. Each 1% of volume changes a by 0.15% and c by 0.70%.", "The r²SCAN+rVV10 gap changes by −50 meV when squeezed and by +49 meV when stretched, so dE/d ln V is 4.92 eV and dE/dP is −155.7 meV per GPa.", "The gap stays direct, so the least direct gap has nearly the same slope.", "Spin–orbit coupling closes the gap in r²SCAN+rVV10, so these values, which leave it out, may be far off.", "The remaining notes are on the crystal's structure and ground state.", "The crystal lies 17 meV per atom above another structure of this formula, a measured one (COD 1537807) in space group Pnma, whose strongest bonds, judged by their lengths, form chains.", "In r²SCAN+rVV10, a gap as narrow as this crystal's is often half the real one, or less."]}, "run_times": {"this_property": ["r²SCAN+rVV10 relaxation in a fixed cell, 5 runs (5 atoms, 392 k-points): from 4 s (2 steps) to 8 s (4 steps) on 16 vCPUs (AMD EPYC), summing to 29 s.", "r²SCAN+rVV10 single point with band energies, 3 runs (5 atoms, 200 k-points, bands at 104 k-points): 10 to 11 s each on 4 vCPUs (Intel Xeon), summing to 31 s.", "Together these used 9.8 vCPU-minutes."]}}